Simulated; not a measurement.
{"formula": "Na2Ag2ThS4", "space_group": "C2/m", "property": "spin–orbit splittings at the band edges", "method": {"name": "r²SCAN with spin–orbit coupling", "program": "dft", "known_error": "In our tests on 11 semiconductors with no atom heavier than tellurium, r²SCAN's split-off energies were typically 5% under the measured ones (in Carrier and Wei, arXiv:cond-mat/0403409), while its gaps are usually too narrow, and its spin splittings have had only one test against measurement (Sakano et al., arXiv:1205.3005)."}, "notes": ["The bands, and so the gap, were made self-consistent with spin–orbit coupling, with no atom moved.", "The crystal has an inversion, which with time reversal keeps every level twofold, so no band's spins are split.", "The remaining notes are on the crystal's structure and ground state.", "r²SCAN puts Cu's and Ag's filled d levels too high, so such a compound's gap is typically 0.6 to 1.1 eV too narrow, and can close."], "values": {"r²SCAN_gap_without_the_coupling_eV": 2.04, "r²SCAN_gap_with_the_coupling_eV": 2.03, "valence_top_at": "Γ", "conduction_bottom_at": "Γ", "valence_spin_splitting_meV": 0, "valence_spin_splitting_coefficient_α_eV_Å": 0, "conduction_spin_splitting_meV": 0, "conduction_spin_splitting_coefficient_α_eV_Å": 0}, "structure": {"cell": {"a": 15.14, "b": 4.1, "c": 7.659, "beta": 118.69}, "sites": [["Na", "4i", 0.1536, 0, 0.549], ["Ag", "4i", 0.3239, 0, 0.0388], ["Th", "2a", 0, 0, 0], ["S", "4i", 0.2112, 0, 0.2123], ["S", "4i", 0.4879, 0, 0.7383]], "relaxed_in": "r²SCAN", "starting_structure": "a calculated one from the Alexandria database"}, "ground_state": {"method": "r²SCAN", "program": "dft", "energy_above_hull_meV_per_atom": 48, "magnetic_order": "none"}, "notes_on_the_results": {"notes": ["Without the coupling, neither edge is a threefold level that lies clear of the other bands, so no split-off energy is given."]}, "run_times": {"this_property": ["r²SCAN+SOC single point with band energies (9 atoms, 48 k-points, with a search for the band edges over many further k-points): 12 s on 16 vCPUs (Intel Xeon)."]}}